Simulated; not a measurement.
{"formula": "PdZnAl4", "space_group": "I4_1/amd", "property": "relaxed structure and formation energy", "method": {"name": "r²SCAN", "program": "dft", "known_error": "On alloys and other crystals with few anions or none in our tests, it missed measured formation enthalpies by 0.05 eV per atom and volumes by 1.5% on average. Its competing phases and elements may have used any of our builds. Put on one zero, their energies agreed within 0.13 meV per atom in nine of ten, but about one magnetic run in fifty ended in another state."}, "notes": ["A learned potential took the relaxation's first steps, and DFT finished it. No distortion of lower symmetry was looked for, except any that an order of spins or orbitals brings, so the crystal may be unstable against one.", "The hull is built from a list of measured and predicted phases of these elements, in the same method. Most of those were relaxed by a learned potential and then loosely by DFT, which in a few left the potential's cell as it was.", "In our tests the cohesive energies of 22 transition metals missed by 0.4 eV per atom on average, and a compound carries its elements' errors in proportion.", "The states at the Fermi level are averaged over about 0.1 eV.", "The formation energy is relative to fcc Pd (ferromagnetic in r²SCAN, unlike the real metal; the moments lower that metal by about 10 meV per Pd atom), hcp Zn and fcc Al.", "Our list of phases has no other structure of this formula, so none was compared."], "values": {"formation_energy_eV_per_atom": -0.349, "energy_above_hull_meV_per_atom": 0, "cohesive_energy_eV_per_atom": 3.67, "band_gap_eV": 0.0, "states_at_fermi_level_per_eV_per_atom": 0.3, "unenhanced_sommerfeld_coefficient_mJ_per_K2_per_mol_of_atoms": 0.7, "density_g_per_cm3": 4.52, "volume_Å3_per_atom": 17.15, "magnetic_order": "none", "dimensions_of_bonding": 3, "is_polar": false, "nearest_neighbours_Å": {"Pd–Al": 2.54, "Zn–Al": 2.57}, "neighbours": {"Pd": "8 Al at 2.54 Å [cube]", "Zn": "8 Al at 2.57 Å [cube]", "Al": "2 Pd at 2.54 Å, 2 Zn at 2.57 Å and 6 Al at 2.90 to 3.00 Å"}, "lowest_mixture_of_other_formulas": [{"formula": "PdZn2Al6", "space_group": "Immm", "share_of_atoms": 0.75, "formation_energy_eV_per_atom": -0.232, "structure_is_by_analogy": true}, {"formula": "Pd8Al21", "space_group": "I4_1/a", "share_of_atoms": 0.134, "formation_energy_eV_per_atom": -0.556, "structure_is_from": "the Materials Project"}, {"formula": "Pd2Al3", "space_group": "P-3m1", "share_of_atoms": 0.116, "formation_energy_eV_per_atom": -0.804, "structure_is_from": "the Materials Project"}], "energy_above_that_mixture_meV_per_atom": -8}, "structure": {"origin_choice": 2, "cell": {"a": 5.896, "c": 11.838}, "sites": [["Pd", "4a", 0, 0.75, 0.125], ["Zn", "4b", 0, 0.25, 0.375], ["Al", "16f", 0.2457, 0, 0]], "relaxed_in": "r²SCAN", "before_relaxation": {"source": "a guess, made by putting other elements into another crystal's structure, and relaxing or resizing it with learned potentials", "space_group": "I4_1/amd", "origin_choice": 2, "cell": {"a": 5.917, "c": 11.772}, "sites": [["Pd", "4a", 0, 0.75, 0.125], ["Zn", "4b", 0, 0.25, 0.375], ["Al", "16f", 0.245, 0, 0]]}}, "notes_on_the_results": {"notes": ["The relaxed crystal is itself among the listed phases, one built by analogy with a form of PtZnAl₄.", "No lower state came from starting with parallel spins.", "Its electrons could fill whole bands, but these overlap the next by at least 1.99 eV."]}, "run_times": {"relaxation_and_ground_state": ["The learned potential PET-MAD, first guess at the structure, which DFT may not use (12 atoms): 14 s on 4 vCPUs (AMD EPYC).", "r²SCAN single point, 5 runs (12 atoms): from 8 s (147 k-points, light settings) to 18 s (432 k-points) on 4 vCPUs (AMD EPYC), summing to 60 s.", "r²SCAN relaxation, 2 runs (12 atoms, 4 steps): 8 s (200 k-points) and 11 s (432 k-points) on 16 vCPUs (AMD EPYC).", "r²SCAN single point with band energies (12 atoms, 245 k-points, bands at 105 k-points): 7 s on 16 vCPUs (AMD EPYC).", "Together these used 12 vCPU-minutes."]}}